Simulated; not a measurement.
{"step": "AlH(CH3)2Cl* + RhCl2* → Al(CH3)2Cl* + RhHCl2*", "face": "RhAl(110)", "about": "Part of a network of reactions for the thermal atomic layer deposition of RhAl on itself. The slab was cut from the crystal at rev-vdW-DF2's lattice (a = 2.990 Å), and is 6.4 Å thick, with its lowest 50% of atoms held and Al and Rh outermost. In rev-vdW-DF2 it had the lowest surface energy of 8 endings of 5 low-index faces that aren't polar, each in its smallest cell, at chemical potentials midway between those of the film's equilibria with its two neighbouring solids. In rev-vdW-DF2's tests of this slab with Cl, CO and an adatom, a finer k-mesh than the energies' moved an energy of adsorption by up to 0.04 eV (2.3%), a wider cell (where the site was the same) by 0.009 eV (0.5%), and more held layers by 0.06 eV (3.7%), where the percentages are of those energies' mean size.", "method": "Plane-wave PAW DFT in our DFT code. rev-vdW-DF2 made the structures and vibrations, from starts that learned potentials proposed, and r²SCAN+rVV10, optB88-vdW and RPBE are single points on those structures. optB88-vdW is close kin to rev-vdW-DF2, so their agreement shows little, and RPBE has no dispersion, so it binds large fragments too weakly. A star marks what is adsorbed. Each fragment is alone in its cell on a clean face, where a film that grows is crowded and rough. Energies are electronic, with no zero-point energy unless they say so. The slab is Al32Rh32, with its lowest 32 atoms held, in a cell of 1.01 nm² by 25 Å, with a dipole correction. Its k-mesh is 2×2 shifted for structures and 3×3 for energies, which are extrapolated from a Gaussian smearing of 0.2 eV. Each energy had a search for lower electronic states. rev-vdW-DF2's also tested for a magnet, and the other methods have spin only where it found one. Wavenumbers are with the slab held still, so by the reduced mass the stretch of a bond to one of its atoms is too low, by up to about half where that atom is much the lighter. Reactants and products are each at their lowest found, and apart, from runs that aren't among those timed here. For a metal complex that any cycle doses, a whole silane, H2, O2, O3 and N2O, that is only among the forms in which it lands from the gas. Atoms count as bonded within 1.22 times the sum of their covalent radii plus 0.1 Å, and hollows of different stacking aren't told apart.", "search": "The learned potential PET-MAD began 18 scans and 40 guesses with the bonds half made, and refined the lowest, which it also tried at 24 other places. Another learned potential climbed from 32 copies of the lowest tops. A second search began from a low pose of AlH(CH3)2Cl* that DFT had relaxed. DFT tried 2 of the lowest paths, and a lower one may exist. Moves between sites and conformers are taken to be faster than the step. One calculator jumped between all these structures, which is the likely cause of any warning on its trajectory's energy.", "known_errors": ["Against 15 barriers of small molecules on Ru, Rh, Ir and NiAl, derived from measurements (three are those of functionals that match molecular beams, one of them RPBE), the mean absolute error was 0.41 eV (46% of the mean size) in rev-vdW-DF2, 0.50 (55%) in r²SCAN+rVV10, 0.35 (39%) in optB88-vdW and 0.16 (18%) in RPBE. On average rev-vdW-DF2 put the 7 from the gas 0.56 eV (77%) too low, the 5 splittings on the surface 0.29 eV (31%) too low and the 3 recombinations 0.28 eV (22%) too high. In rev-vdW-DF2, 29 differences between them of over 0.2 eV (0.87 on average) were 58% off, and 86% had the right sign. So rev-vdW-DF2 missed our pass mark (0.2 eV and 25%, with differences under 50% off and 85% right in sign). RPBE met it. Trends between faces are barely tested. No measured case had a halogen, a precursor or a large ligand, or was on Mo or a silicide.", "In all 26 whole reactions that were checked against tabulated enthalpies (of metal halides, carbonyls and RuO₄), all four methods put the way from the gaseous precursor to the film too far uphill, by a mean 1.6 to 1.9 eV a molecule (47% to 57% of the mean size). Their spread doesn't show this error, and how it's shared among the steps is unknown.", "A random 162 steps were searched again on PET-MAD alone, about three times as hard and from another seed. In rev-vdW-DF2 its top was over 0.1 eV lower (about 14% of a typical barrier) in 24, and that much higher in 11. Only 10 of the lower ones were converged saddles that lead to the products, and those were at most 0.5 eV lower.", "As a test of the program alone, VASP made r²SCAN+rVV10 single points on the same structures for 1099 steps of smaller fragments without spin. Its barriers differed from our DFT code's by a mean 0.004 eV (0.6% of their mean size), and by at most 0.03."], "outcome": "On the lowest proposed path DFT couldn't converge this step's saddle, so the barrier is only an estimate, which may be too high or too low. The top is no stationary point: DFT relaxed it with its reacting coordinates held where PET-MAD's path was highest, and with springs on any other bond within the adsorbate that was about to part. Its distances from the slab were held too, as a first relaxation slid away from that point or was otherwise unsound. ", "reaction_energy_eV": {"rev-vdW-DF2": 0.3, "r²SCAN+rVV10": 0.35, "optB88-vdW": 0.28, "RPBE": 0.37, "range": "0.09 eV, 28% of their mean size (0.07 eV without RPBE)", "signs": "agree"}, "in_rev-vdW-DF2": {"apart": {"AlH(CH3)2Cl*": "Al to 2 Al and 2 Rh; C to 1 Rh; Cl to 1 Al; H to 1 Rh", "RhCl2*": "Rh to 2 Al and 2 Rh; Cl to 1 Rh (×2)", "Al(CH3)2Cl*": "Al to 2 Al and 2 Rh; C to 1 Rh; Cl to 1 Al", "RhHCl2*": "Rh to 2 Al and 2 Rh; Cl to 1 Rh; Cl to 2 Rh; H to 1 Rh"}, "at_the_top": {"bonds_to_the_slab_Å": {"Al1–Rh(s)": [2.5, 2.56], "Al1–Al(s)": [2.87, 3.03], "C2–Rh(s)": [2.24], "Cl10–Al(s)": [2.6], "H11–Rh(s)": [1.86], "H11–Al(s)": [1.95], "Rh12–Al(s)": [2.36, 2.37], "Rh12–Rh(s)": [2.77, 2.91], "Cl13–Rh(s)": [2.67, 2.74], "Cl14–Rh(s)": [2.5]}, "own_bonds_Å": {"Al1–C2": 2.22, "Al1–C6": 1.96, "Al1–Cl10": 2.27, "H11–Rh12": 1.94, "Rh12–Cl13": 2.44, "Rh12–Cl14": 2.34}, "bader_charge_e": -1.46, "bader_charges_e": {"Al1": 2.15, "C2": -0.47, "C6": -0.7, "Cl10": -0.82, "Rh12": -0.54, "Cl13": -0.47, "Cl14": -0.44}, "work_function_eV": {"clean": 5.05, "with_it": 5.17}, "d_band_centre_of_the_bonded_atoms_when_clean_eV": -1.61, "largest_move_of_a_slab_atom_Å": 0.29, "wavenumbers_cm-1": "445i 36 51 64 78 85 100 120 123 127 133 134 158 160 169 175 199 204 242 277 286 345 392 615 627 656 668 735 794 979 1175 1213 1378 1390 1392 1442 2842 2914 2976 2992 3002 3027", "structure_Å": "Al1 0.00 0.00 2.01; C2 1.16 1.87 2.29; H3 1.49 1.11 3.03; H4 0.32 2.44 2.73; H5 2.03 2.55 2.27; C6 -1.36 0.16 3.42; H7 -1.88 -0.81 3.52; H8 -0.92 0.41 4.39; H9 -2.12 0.92 3.18; Cl10 1.54 -1.56 2.61; H11 -2.28 -2.07 1.03; Rh12 -4.10 -2.29 1.66; Cl13 -3.49 -4.61 2.11; Cl14 -5.61 -0.65 2.37; Al(s) -1.65 1.47 -0.06; Al(s) 1.84 -1.07 0.07; Rh(s) -0.78 -1.00 -0.14; Rh(s) 0.96 1.42 0.11; Al(s) -3.35 -0.91 -0.11; Rh(s) -2.39 -3.52 -0.14; Al(s) -5.16 -3.43 -0.11; Rh(s) -5.97 -0.91 -0.09; Rh(s) -4.16 -5.86 -0.15"}}, "notes": ["Past the top further bonds part, to give Al(CH3)2Cl* + RhHCl* + Cl*, so the path doesn't end at the equation's products, and any backward rate follows only from detailed balance."], "notes_on_the_results": {"doubts": ["AlH(CH3)2Cl* is 1.09 eV higher in rev-vdW-DF2 in the lowest pose found with no bond past the usual limit."]}, "run_times": ["a search for a fragment's poses with the learned potential PET-MAD (75 atoms): 332 s on 16 vCPUs (Intel Xeon).", "a search for a step's saddles with the learned potential PET-MAD, 2 runs (78 atoms): 1,093 to 1,264 s each on 16 vCPUs (AMD EPYC).", "rev-vdW-DF2 search for a saddle and its ends in our DFT code, with the learned potential PET-MAD choosing the steps, 4 runs (78 atoms): 1,920 to 3,488 s each on 16 vCPUs (AMD EPYC, Intel Xeon).", "rev-vdW-DF2 relaxation of a slab in our DFT code (64 atoms): 21 s on 16 vCPUs (AMD EPYC).", "rev-vdW-DF2 single point on a slab in our DFT code, with a search for lower electronic states, 3 runs (64 to 78 atoms): 12 to 216 s each on 16 vCPUs (AMD EPYC).", "r²SCAN+rVV10 single point on a slab in our DFT code, with a search for lower electronic states, 2 runs (64 to 78 atoms): 72 to 237 s each on 16 vCPUs (AMD EPYC, Intel Xeon).", "optB88-vdW single point on a slab in our DFT code, with a search for lower electronic states, 2 runs (64 to 78 atoms): 21 to 61 s each on 16 vCPUs (AMD EPYC, Intel Xeon).", "RPBE single point on a slab in our DFT code, with a search for lower electronic states, 2 runs (64 to 78 atoms): 18 to 32 s each on 16 vCPUs (AMD EPYC).", "searches for saddles and their ends with a learned potential, and not DFT (78 atoms): 27 s on one shared H100.", "rev-vdW-DF2 relaxation of a held top in our DFT code, with the learned potential PET-MAD choosing the steps, 2 runs (78 atoms): 48 to 79 s each on 16 vCPUs (AMD EPYC).", "rev-vdW-DF2 force constants of an adsorbate by finite differences in our DFT code, 3 runs (78 atoms): 212 to 633 s each on 16 vCPUs (AMD EPYC, Intel Xeon)."]}